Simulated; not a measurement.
{"formula": "KMnSbI6", "space_group": "P312", "property": "refractive index and optical absorption", "method": {"name": "r²SCAN+U+rVV10 by independent particles, moved to HSE06's gap, without excitons, local fields, phonons or spin–orbit coupling", "program": "dft", "known_error": "We have no test on magnets, and in our tests on 54 other crystals with direct gaps over 1.2 eV, it missed the refractive index measured below the gap by 3% on average."}, "notes": ["In a magnet one shift for all transitions is crude, and those within an ion's own shell, which colour many such crystals, are missing.", "The onsets share the error of HSE06's gap. We have no test on such magnets, and in our tests on 44 magnetic insulators of 3d metals HSE06 missed the measured gap by 0.7 eV on average.", "The remaining notes are on the crystal's structure and ground state.", "In our tests on five chlorides and bromides, the gap in r²SCAN with a U was up to 1.5 eV too narrow.", "With spin–orbit coupling a gap in r²SCAN+U+rVV10 is usually too narrow, so it needn't be nearer the real one than the gap without.", "r²SCAN+U+rVV10 can choose the wrong magnetic order, or give one to a crystal that really has none."], "caution": "Some of these results are doubtful; see the notes after them.", "structure": {"cell": {"a": 7.625, "c": 7.42}, "sites": [["K", "1a", 0, 0, 0], ["Mn", "1d", "1/3", "2/3", 0.5], ["Sb", "1f", "2/3", "1/3", 0.5], ["I", "6l", 0.0114, 0.3729, 0.7316]], "relaxed_in": "r²SCAN+U+rVV10 (U = 1.7 eV on Mn)", "starting_structure": "a calculated one from the Alexandria database"}, "values": {"refractive_index_at_long_wavelengths": 2.29, "electronic_permittivity": 5.24, "refractive_index_at_589_nm": 2.51, "refractive_index_at_589_nm_by_polarisation": {"across c": 2.55, "along c": 2.42}, "birefringence_at_long_wavelengths": 0.078, "birefringence_at_589_nm": 0.122, "abbe_number": 6.6, "onset_of_direct_absorption_at_1_per_μm_eV": 3.05, "onset_above_band_gap_eV": 0.0, "onset_of_direct_absorption_at_10_per_μm_eV": 3.14, "direct_absorption_at_589_nm_per_μm": 0, "efficiency_of_an_ideal_solar_cell_0.5_μm_thick_by_direct_absorption_percent": 4.0}, "ground_state": {"method": "r²SCAN+U+rVV10", "program": "dft", "energy_above_hull_meV_per_atom": 37, "magnetic_order": "antiferromagnetic"}, "notes_on_the_results": {"notes": ["Every transition is moved up by 0.41 eV, which makes the least direct gap 3.05 eV, as in HSE06. That is also its band gap, to within 0.02 eV.", "The transition across r²SCAN+U+rVV10's least direct gap is allowed: its Kane energy 2|p|²/m is 1.23 eV, as a mean over polarisations (1.8 across c and 0.01 along c). That is summed over the 2 transitions within about 0.03 eV of the lowest. Another strong transition lies only 0.06 eV higher, and isn't counted.", "The polarisations' onsets lie close together: their spread, from where one reaches 1 per μm to where all do, is 0.03 eV.", "Up to 10 eV, the mean ε₂, smoothed by 0.1 eV, has peaks of 9.6 at 3.5 eV, 8.7 at 4.4 eV, 4.4 at 6.9 eV and 5.5 at 7.9 eV.", "Sunlight (AM1.5G) offers 1.6 mA/cm² above the band gap of 3.04 eV, of which a film 500 nm thick on a mirror, with no reflection at its front, absorbs 1.6. With only the radiative loss of a perfect absorber with that gap, a film's efficiency would be 4.0%.", "Spin–orbit coupling, which is left out, narrows the band gap by an estimated 0.39 eV, and may move the onsets by as much. The Abbe number would be lower, with the edge so near to blue light. A solar cell's efficiency could be far from this one.", "The remaining notes are on the crystal's structure and ground state.", "The spins lie 7.4 Å or more apart and hardly couple, so they would be paramagnetic at all but the lowest temperatures.", "The ground state's band edges weren't searched for again with spin–orbit coupling, so its gap with that may be too wide."]}, "run_times": {"this_property": ["HSE06 single point with band energies (18 atoms, 12 k-points, bands at 5 k-points, spin-polarised): 3.0 min on 32 vCPUs (Intel Xeon).", "PBEsol+U single point (18 atoms, 4 k-points, spin-polarised): 14 s on 4 vCPUs (Intel Xeon).", "HSE06 single point (18 atoms, 12 k-points, spin-polarised): 51 s on 32 vCPUs (Intel Xeon).", "r²SCAN+U+rVV10 single point with independent-particle optics (18 atoms, 96 k-points, 275 bands, k·p interpolation between the k-points, spin-polarised): 9.4 min on 16 vCPUs (Intel Xeon).", "r²SCAN+U+rVV10 single point with independent-particle optics (18 atoms, 96 k-points, 1 k-point for the optics, 58 empty bands, spin-polarised): 2.8 min on 16 vCPUs (Intel Xeon).", "Together these used 5.3 vCPU-hours."]}}